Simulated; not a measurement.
{"formula": "BaCd2P2", "space_group": "P-3m1", "property": "phonon spectrum", "method": {"name": "harmonic phonons by finite displacements in r²SCAN+rVV10", "program": "The DFT code for the forces and phonopy 4.13 for the interpolation, with our own scripts for the force constants and sums", "known_error": "In our tests of r²SCAN on insulators without moments, the highest optical frequency at Γ, without any longitudinal shift, was typically 1.3% from the measured one (91 crystals) and the entropy at 298 K 1.2% (62), with nine in ten within about 6 and 4%, but one soft polar mode was 30% too low."}, "notes": ["The force constants are from frozen waves at 8 distinct wavevectors, on a superlattice that is at least 15 Å across.", "The LO–TO splitting is from Born charges and ε∞ found by perturbation theory with r²SCAN.", "The optical frequencies at Γ are without the shift of the longitudinal modes.", "The sums over the modes are given whether or not the crystal survives to each temperature, and leave out anharmonicity and thermal expansion.", "An instability between the calculated wavevectors could be missed, as could a weak one to a uniform strain.", "The Debye temperature is that of a Debye spectrum with the same mean frequency, and can lie far from the usual one, which rests on the sound waves.", "The dispersion's lines are in the reciprocal axes of the conventional cell, and run from Γ up to the wave that doubles the primitive cell. A point with * is interpolated, which is least sure for the lowest branches, and can make a real mode imaginary. At ζ = 0 the longitudinal modes have their shift for that direction.", "The remaining notes are on the crystal's structure and ground state.", "The gap in r²SCAN+rVV10 is typically 20 to 30% too narrow, by our tests."], "structure": {"cell": {"a": 4.401, "c": 7.554}, "sites": [["Ba", "1a", 0, 0, 0], ["Cd", "2d", "1/3", "2/3", 0.3696], ["P", "2d", "1/3", "2/3", 0.7335]], "relaxed_in": "r²SCAN+rVV10", "starting_structure": "a calculated one from the Materials Project"}, "values": {"has_imaginary_modes": false, "highest_frequency_cm-1": 289, "optical_frequencies_at_gamma_cm-1": [70, 70, 85, 85, 104, 127, 182, 222, 222, 237, 237, 263], "highest_longitudinal_frequency_at_gamma_cm-1": 284, "frequencies_at_zone_boundary_cm-1": {"A": [41, 41, 54, 54, 77, 90, 90, 96, 114, 229, 229, 233, 233, 259, 269], "L": [59, 65, 75, 82, 87, 90, 100, 111, 135, 208, 232, 242, 255, 280, 281], "M": [62, 75, 78, 80, 85, 88, 98, 116, 129, 220, 231, 245, 251, 275, 285]}, "dispersion_cm-1": {"(ζ, 0, 0)": {"ζ = 0": [0, 0, 0, 70, 70, 85, 86, 104, 127, 182, 222, 237, 237, 263, 284], "ζ = 1/8*": [27, 27, 48, 73, 77, 85, 86, 103, 123, 185, 227, 240, 247, 260, 284], "ζ = 1/4": [46, 50, 80, 81, 84, 85, 91, 102, 119, 195, 236, 245, 252, 265, 285], "ζ = 3/8*": [57, 67, 78, 81, 86, 87, 100, 112, 122, 209, 241, 243, 250, 274, 285], "ζ = 1/2": [62, 75, 78, 80, 85, 88, 98, 116, 129, 220, 231, 245, 251, 275, 285]}, "(ζ, ζ, 0)": {"ζ = 0": [0, 0, 0, 70, 70, 85, 86, 104, 127, 182, 222, 237, 237, 263, 284], "ζ = 1/6*": [53, 57, 80, 82, 86, 87, 98, 102, 117, 197, 243, 246, 254, 267, 283], "ζ = 1/4": [67, 73, 78, 81, 88, 94, 97, 116, 118, 209, 233, 257, 262, 272, 286], "ζ = 1/3*": [68, 79, 79, 84, 89, 89, 98, 120, 120, 219, 219, 267, 267, 269, 289], "ζ = 1/2": [62, 75, 78, 80, 85, 88, 98, 116, 129, 220, 231, 245, 251, 275, 285]}, "(0, 0, ζ)": {"ζ = 0": [0, 0, 0, 70, 70, 85, 85, 104, 135, 222, 222, 237, 237, 263, 264], "ζ = 1/8*": [13, 13, 24, 68, 68, 86, 86, 104, 133, 223, 223, 236, 236, 262, 266], "ζ = 1/4*": [25, 25, 46, 64, 64, 88, 88, 103, 126, 225, 225, 235, 235, 260, 268], "ζ = 3/8*": [36, 36, 58, 58, 66, 89, 89, 100, 118, 227, 227, 234, 234, 259, 269], "ζ = 1/2": [41, 41, 54, 54, 77, 90, 90, 96, 114, 229, 229, 233, 233, 259, 269]}}, "density_of_states": {"bin_width_cm-1": 20, "percent_of_modes": [0, 1, 5, 17, 23, 10, 4, 0, 0, 1, 6, 7, 11, 9, 6]}, "mean_frequency_cm-1": 151, "mean_frequency_by_element_cm-1": {"Ba": 91, "Cd": 95, "P": 238}, "debye_temperature_of_the_mean_frequency_K": 290, "widest_gap_cm-1": 47, "branch_groups": [{"branches": 9, "range_cm-1": [0, 135], "kinetic_energy_percent": {"Cd": 62, "Ba": 33}}, {"branches": 6, "range_cm-1": [182, 289], "kinetic_energy_percent": {"P": 93}}], "zero_point_energy_meV_per_atom": 28.1, "vibrational_free_energy_meV_per_atom": {"50 K": 27, "100 K": 22, "200 K": -1, "298 K": -35, "600 K": -181, "1000 K": -436}, "vibrational_entropy_J_per_K_mol_atoms": {"50 K": 5.4, "100 K": 14.6, "200 K": 28.4, "298 K": 37.6, "600 K": 54.5, "1000 K": 67.1}, "isochoric_heat_capacity_J_per_K_mol_atoms": {"50 K": 9.7, "100 K": 16.9, "200 K": 22.1, "298 K": 23.6, "600 K": 24.6, "1000 K": 24.8}, "isochoric_specific_heat_at_298_K_J_per_g_K": 0.278, "mean_on_site_force_constant_N_per_m": {"Ba": 75, "Cd": 72, "P": 108}, "rms_displacement_along_one_axis_at_298_K_Å": {"Ba": 0.093, "Cd": 0.104, "P": 0.09}, "rms_displacement_along_one_axis_at_0_K_Å": {"Ba": 0.038, "Cd": 0.043, "P": 0.051}, "rms_displacement_by_axis_at_298_K_Å": {"Ba": {"c": 0.096, "perpendicular to c": 0.092}, "Cd": {"c": 0.104, "perpendicular to c": 0.104}, "P": {"c": 0.094, "perpendicular to c": 0.088}}}, "measured": ["Measured: highest zone-centre phonon 262 cm⁻¹ (powder, Raman)."], "ground_state": {"method": "r²SCAN+rVV10", "program": "dft", "energy_above_hull_meV_per_atom": 0, "magnetic_order": "none"}, "notes_on_the_results": {"notes": ["The zone's boundary is listed only where a wave doubles the cell. The softest mode there has 45% of its kinetic energy on Ba, 41% on Cd and 14% on P, and moves the atoms mostly perpendicular to c. Ba moves furthest."]}, "run_times": {"this_property": ["r²SCAN+rVV10 single point, 7 runs (5 atoms, 192 k-points): 8 to 18 s each on 4 vCPUs (AMD EPYC), summing to 1.8 min.", "r²SCAN+rVV10 single point, 34 runs: from 10 s (10 atoms, 96 k-points) to 23 s (20 atoms, 48 k-points) on 16 vCPUs (AMD EPYC), summing to 8.7 min.", "r²SCAN DFPT permittivity and Born charges with their ground state (5 atoms, 196 k-points, 1,568-point k-mesh for the density and further k-points of its own for the field's response): 1.8 min on 4 vCPUs (AMD EPYC).", "phonopy, phonon spectrum and thermal properties from given force constants (5 atoms): 2 s on 4 vCPUs (AMD EPYC).", "phonopy, phonon density of states from given force constants (5 atoms): 2 s on 4 vCPUs (AMD EPYC).", "phonopy, phonon dispersion from given force constants (5 atoms): 2 s on 4 vCPUs (AMD EPYC).", "Together these used 2.6 vCPU-hours."]}}